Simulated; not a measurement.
{"formula": "BaAuSbSe3", "space_group": "P2_1/m", "property": "orbital make-up of the electronic states", "method": {"name": "r²SCAN+rVV10, with Löwdin's projections of the states", "program": "our DFT code", "known_error": "In our tests on 61 crystals, our DFT code and VASP agreed within 0.05 eV on a centre and 1 point on a share nine times in ten, but another choice of orbitals often changes a share by 10 to 60% of itself, and typically moves a centre by 0.1 eV, or by 0.3 for an early metal's d and 0.7 for a metal's p."}, "notes": ["Our DFT code projects the states on free atoms' orbitals, made orthogonal by Löwdin's method, and our own script averages over energy, so counts and shares are approximate.", "A shell's centre is the mean energy of the middle 80% of its filled states, over all its element's atoms, and its marks are the means around their 10% and 90% points. Its count includes its share of the bonds, so a formally empty shell has one too.", "Energies are from the valence-band top, and states are counted down to −12 eV, or −17 for Ba 5p, Sb 5s, Sb 5p and Se 4p. A shell may have gaps between its marks, so its centre is a mean and needn't be a level. Weight in a distant band can pull a mark far out, and the centre too.", "The shares of the highest filled and the lowest empty state are means over any states that are degenerate with them. Those within 0.3 eV can differ, since a flatter band nearby can outweigh that state.", "The rest of the states lies in shells that aren't named, such as most elements' outer s, or in no orbital, as between the atoms. Most metals' empty p shells aren't projected on, so their neighbours' counts and shares take in part of that weight.", "The empty d shell of Ba is projected on for the shares, and not for the counts.", "The d shell of Ba is wide enough to take in part of the neighbours' states, so its weight in the filled states can be too high.", "These states are calculated without spin–orbit coupling, which would split Au 5d, Ba 5p, Sb 5p and Se 4p.", "The remaining notes are on the crystal's structure and ground state.", "Without spin–orbit coupling, a narrow gap in r²SCAN+rVV10 of a compound of Sb, Te, Hg or Tl can be too wide as well as too narrow.", "With spin–orbit coupling a gap in r²SCAN+rVV10 is usually too narrow, so it needn't be nearer the real one than the gap without."], "caution": "The crystal's structure or ground state is in some doubt; see the notes after the results.", "values": {"filled_shells": {"Ba 5p": {"electrons_per_atom": 6.0, "centre_eV": -13.3, "lower_mark_eV": -14.1, "upper_mark_eV": -12.6}, "Au 5d": {"electrons_per_atom": 9.7, "centre_eV": -3.68, "lower_mark_eV": -5.1, "upper_mark_eV": -1.5}, "Sb 5s": {"electrons_per_atom": 2.0, "centre_eV": -8.58, "lower_mark_eV": -12.8, "upper_mark_eV": -1.2}, "Sb 5p": {"electrons_per_atom": 2.4, "centre_eV": null, "lower_mark_eV": null, "upper_mark_eV": -2.8}, "Se 4p": {"electrons_per_atom": 4.8, "centre_eV": -2.89, "lower_mark_eV": -5.6, "upper_mark_eV": -0.9}}, "shares_within_0.3_eV_of_the_valence_band_top_percent": {"Se 4p": 62, "Au 5d": 29, "Ba 5d": 6, "the rest": 2}, "shares_within_0.3_eV_of_the_conduction_band_bottom_percent": {"Sb 5p": 42, "Se 4p": 25, "Ba 5d": 6, "Au 5d": 1, "the rest": 25}, "shares_of_the_highest_filled_state_percent": {"Se 4p": 64, "Au 5d": 29, "Ba 5d": 6, "the rest": 1}, "shares_of_the_lowest_empty_state_percent": {"Sb 5p": 60, "Se 4p": 16, "Ba 5d": 2, "Au 5d": 1, "the rest": 21}}, "structure": {"cell": {"a": 8.507, "b": 4.247, "c": 9.461, "beta": 104.84}, "sites": [["Ba", "2e", 0.1979, 0.25, 0.2574], ["Au", "2e", 0.0894, 0.25, 0.5828], ["Sb", "2e", 0.675, 0.25, 0.1473], ["Se", "2e", 0.1037, 0.25, 0.8773], ["Se", "2e", 0.5562, 0.25, 0.8463], ["Se", "2e", 0.7366, 0.25, 0.4699]], "relaxed_in": "r²SCAN+rVV10", "starting_structure": "a calculated one from the Alexandria database"}, "ground_state": {"method": "r²SCAN+rVV10", "program": "our DFT code", "energy_above_hull_meV_per_atom": 116, "magnetic_order": "none"}, "notes_on_the_results": {"notes": ["Part of Sb 5p lies far down, among the s bands, which pull its lower mark down to −11.7 eV, and can pull its centre too, which comes out at −4.89 eV, so neither is given as a value.", "The highest energy at which Ba 5p holds most of the states is −13.09 eV, with no empty range between that and the next filled states.", "The remaining notes are on the crystal's structure and ground state.", "Started from a learned potential's guess instead, DFT relaxes the crystal into another form, with space group P2_1/m and 27.21 Å³ per atom, which is 40 meV per atom lower, and which the energy above the hull doesn't count."]}, "run_times": {"this_property": ["Our DFT code, r²SCAN+rVV10 single point with density of states, 2 runs (12 atoms, 112 k-points, 546-point k-mesh for the density of states): 41 to 45 s each on 16 vCPUs (AMD EPYC).", "Of these, the runs added for the analysis of the shells (methods run: r²SCAN+rVV10) used 12 vCPU-minutes.", "Of these, the runs added for the analysis of the band edges (methods run: r²SCAN+rVV10) used 11 vCPU-minutes.", "A calculation may also rest on runs that weren't added for it."]}}